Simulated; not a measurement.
{"formula": "Ca2Cu3AgP4", "space_group": "P-4m2", "property": "electric field gradients and quadrupole couplings", "method": {"name": "r²SCAN", "program": "dft", "known_error": "In our tests on 74 crystals, 83 quadrupole couplings of various elements lay typically 10% from the measured ones, and within 25% four times in five, though small ones can be far off."}, "notes": ["The gradients are for atoms at rest. Vzz is the tensor's principal value of largest size. A coupling is the size of eQVzz/h, for the isotope's tabulated quadrupole moment Q (Stone, IAEA, INDC(NDS)-0833, 2021). A site's number counts its element's sites in the structure's order."], "caution": "Some of these results are doubtful; see the notes after them.", "structure": {"cell": {"a": 4.078, "c": 9.974}, "sites": [["Ca", "2g", 0, 0.5, 0.254], ["Cu", "1a", 0, 0, 0], ["Cu", "2g", 0, 0.5, 0.6225], ["Ag", "1b", 0.5, 0.5, 0], ["P", "1c", 0.5, 0.5, 0.5], ["P", "1d", 0, 0, 0.5], ["P", "2g", 0, 0.5, 0.8515]], "relaxed_in": "r²SCAN", "starting_structure": "a calculated one from the Alexandria database"}, "values": {"sites": {"Ca": {"Vzz_1e21_V_per_m2": 0.94, "asymmetry": 0.06, "isotope": "43Ca", "quadrupole_coupling_size_MHz": 0.925, "highest_NQR_line_MHz": 0.198}, "Cu1": {"Vzz_1e21_V_per_m2": 0.37, "asymmetry": 0.0, "Vzz_axis": "along c", "isotope": "63Cu", "quadrupole_coupling_size_MHz": 1.98, "highest_NQR_line_MHz": 0.988}, "Cu2": {"Vzz_1e21_V_per_m2": -3.8, "asymmetry": 0.01, "Vzz_axis": "along c (towards a neighbouring P)", "isotope": "63Cu", "quadrupole_coupling_size_MHz": 20.2, "highest_NQR_line_MHz": 10.1}, "Ag": {"Vzz_1e21_V_per_m2": -0.55, "asymmetry": 0.0}, "P1": {"Vzz_1e21_V_per_m2": -8.44, "asymmetry": 0.0}, "P2": {"Vzz_1e21_V_per_m2": -8.35, "asymmetry": 0.0}, "P3": {"Vzz_1e21_V_per_m2": -0.4, "asymmetry": 0.51}}}, "ground_state": {"method": "r²SCAN", "program": "dft", "energy_above_hull_meV_per_atom": 98, "magnetic_order": "none"}, "notes_on_the_results": {"notes": ["By Löwdin's projections, Cu1's d orbitals hold 9.76 electrons, and dxy + dx²−y² − (dxz + dyz)/2 − dz² is +0.04, with z along the axis of Vzz; Cu2's d orbitals hold 9.66 electrons, and dxy + dx²−y² − (dxz + dyz)/2 − dz² is −0.02, with z along the axis of Vzz. These counts move charge from anions to cations, so they compare only between sites with like neighbours, and to about 0.03 electron. A positive imbalance makes Vzz more positive, but uneven p orbitals, which aren't counted, often outweigh it.", "At Ca, Ag, P1, P2 and P3, a coarser mesh of k-points may change the gradient by up to a quarter, or by 0.04 × 10²¹ V/m² where it is small."]}, "run_times": {"this_property": ["r²SCAN single point with electric field gradients (10 atoms, 2,352 k-points): 17 s on 16 vCPUs (AMD EPYC).", "r²SCAN single point with electric field gradients (10 atoms, 1,152 k-points): 83 s on 4 vCPUs (Intel Xeon).", "r²SCAN single point (10 atoms, 576 k-points): 2.0 min on 4 vCPUs (Intel Xeon).", "Together these used 18 vCPU-minutes."]}}